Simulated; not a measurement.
{"material": "amorphous SiO₂/largely crystalline HfO₂ with an oxide layer of 75% Bi and 25% La", "family": "dipole layers between amorphous silica and largely crystalline hafnia", "design": {"dopant": "La", "codopant": "Bi", "share": 75}, "added_cations_1e14_per_cm2": {"Bi": 5.44, "La": 1.81}, "method": "Learned potentials made this structure. NEP89 quenched the two films, and PET-MAD relaxed them, and then, with every mass set to 25 u, melted the middle of the stack at 5000 K, held it at 3200 K for 4.5 ps, cooled it to 1400 K in 9 ps and then to 100 K, and relaxed it. r²SCAN at 500 eV (PAW, Γ point, dipole correction) then relaxed it for up to 12 steps, towards 0.12 eV/Å. Atoms tagged 0 stayed where the potentials put them, and those tagged 2 moved as one body. The undoped stacks' and crystalline oxides' values were calculated beforehand in the DFT code, with the same PAW files. A threshold shift is the vacuum step of a blank, which is the same stack with a layer of HfO₂, less this stack's.", "check_against_measurements": "This method missed its check: for six elements, differences between mean shifts were 0.32 V off, where 0.25 was allowed and predicting no change gives 0.44. That supports a large change's direction, and not its size. The other quantities are unchecked. No measured shift was compared for Bi.", "limits": "There is no silicon channel, gate metal or fixed charge, and the layer was put at the interface by hand. The potentials have no explicit long-range electrostatics. PET-MAD's energies favour large dipoles more than r²SCAN's do, so it probably exaggerates differences between layers. The slab's free faces can set its gap. The melt's height is fixed by an assumed volume for each oxide, which the added thickness mostly repeats.", "note": "This is one small glass. Its step scatters from glass to glass by 0.6 to 1.2 V, depending on the layer, so only the mean of many is a prediction. A state's shares are as the DFT code divides it among the atoms, and another division would give other shares.", "zero_of_the_shifts": "The blank only adds HfO₂ to HfO₂, which should shift nothing, yet its vacuum step lies 0.26 ± 0.05 V from that of the stack with no layer, for an unknown cause. So the zero of these shifts is unsure by about that much, and those from the blank were mostly more negative than the measured ones.", "threshold_shift_of_all_cells_V": {"mean": -0.705, "standard_error": 0.06, "cells": 126, "mean_from_the_stack_with_no_layer": -0.448}, "r2SCAN": {"vacuum_step_hafnia_less_silica_eV": -1.425, "slab_gap_eV": 3.445, "highest_filled_state_shares": {"O": 0.8, "Si": 0.02, "Hf": 0.0, "Bi": 0.17, "La": 0.01}, "lowest_empty_state_shares": {"O": 0.41, "Si": 0.0, "Hf": 0.07, "Bi": 0.5, "La": 0.01}, "threshold_shift_V": -0.4, "largest_force_left_eV_per_angstrom": 0.641, "dopants": {"Bi": {"effective_coordination_number": 3.49, "oxygen_bond_angstrom": 2.195, "share_of_its_oxygens_on_Si": 0.37, "share_of_its_oxygens_on_Hf": 0.53}, "La": {"effective_coordination_number": 6.23, "oxygen_bond_angstrom": 2.42, "share_of_its_oxygens_on_Si": 0.15, "share_of_its_oxygens_on_Hf": 0.77}}, "Si_O_Si_bridges": 44, "oxygens_on_one_Si": 8, "O_O_bonds": 0}, "structure_from_the_learned_potentials": {"cell_angstrom": [10.5, 10.5, 30.0], "elements": "O Si O O O O O O Si Si O O O Si O O O Si O O Si O O O Si Si O Si Si Si Si O O O O O O Si Si O Si O Si O O O O O Si Si O O O Si O O O Si O O Si O Si O O Si Si O O O O O Hf O O O Hf O O O O O O O O O Hf O Hf O O O O O O O Hf O O O O O Hf O Hf O O O Hf O Hf Hf Hf O O O Hf O Hf Hf O O O Hf Hf O Hf O Hf O O Hf O O O Hf O Hf Hf Hf O Hf O O O O O Bi O O Bi Bi O Bi O O La O O Bi La O Bi O", "tags": "11000011000111110101000110110001100010001001010111000100100101010110100021211122221122221212212211122111121222221212111121122122212211111212211111111111111111111111", "positions_angstrom": [[0.77, 4.048, 12.164], [0.796, 1.096, 9.52], [7.84, 9.416, 5.883], [8.157, 5.403, 7.672], [1.144, 0.239, 6.129], [3.814, 4.537, 5.87], [7.109, 8.968, 10.452], [6.664, 0.996, 9.987], [5.002, 1.686, 6.405], [2.759, 5.348, 6.833], [5.724, 2.92, 5.659], [4.637, 5.047, 12.202], [4.673, 9.911, 10.403], [4.727, 3.458, 11.87], [5.969, 7.371, 12.226], [7.834, 3.906, 14.375], [7.448, 3.324, 9.18], [10.065, 3.55, 11.173], [1.737, 1.59, 8.252], [3.286, 2.885, 12.319], [8.158, 5.497, 6.044], [0.932, 2.723, 5.931], [3.029, 6.828, 6.251], [9.469, 4.674, 10.112], [9.966, 8.795, 12.117], [9.995, 9.21, 8.935], [9.892, 8.738, 10.468], [1.831, 3.196, 13.096], [6.322, 9.556, 6.449], [4.019, 7.942, 6.867], [8.679, 4.283, 8.722], [5.612, 5.884, 10.054], [8.789, 3.029, 12.057], [1.177, 5.092, 6.731], [6.14, 9.698, 8.067], [0.122, 8.522, 5.886], [2.09, 3.932, 14.481], [4.744, 5.787, 8.729], [5.435, 4.437, 6.114], [9.903, 0.354, 8.984], [7.527, 3.712, 12.835], [5.652, 0.36, 5.788], [0.051, 3.935, 6.509], [3.281, 9.262, 12.758], [9.838, 3.474, 7.904], [5.01, 3.08, 10.296], [8.956, 8.503, 7.922], [1.641, 0.121, 10.518], [0.31, 0.672, 14.048], [6.143, 2.38, 9.317], [4.578, 7.365, 8.303], [5.369, 8.294, 6.035], [9.338, 4.465, 5.555], [7.028, 8.58, 12.027], [8.583, 6.984, 5.644], [2.973, 9.179, 6.776], [0.248, 2.362, 10.341], [1.333, 9.26, 6.733], [5.412, 1.902, 7.95], [9.488, 0.813, 18.899], [9.041, 8.372, 6.301], [8.507, 8.194, 12.579], [1.845, 1.586, 6.632], [10.0, 10.213, 12.969], [5.596, 4.886, 7.676], [5.904, 5.888, 11.642], [6.121, 9.991, 9.653], [3.397, 1.702, 6.222], [2.603, 5.826, 16.97], [3.217, 5.222, 8.415], [0.969, 8.95, 8.29], [6.674, 5.241, 5.415], [6.5, 7.712, 24.159], [4.388, 9.45, 20.763], [10.457, 5.974, 24.532], [1.485, 4.355, 18.853], [10.341, 1.096, 16.943], [9.359, 2.42, 20.975], [2.399, 9.47, 24.579], [5.204, 9.462, 24.528], [2.717, 4.215, 22.755], [10.498, 4.226, 22.569], [4.336, 7.584, 18.784], [6.839, 9.089, 16.984], [2.399, 5.964, 24.573], [7.973, 0.716, 22.768], [6.499, 0.713, 24.155], [7.645, 9.466, 24.585], [0.159, 4.286, 20.447], [0.004, 0.717, 22.572], [1.372, 6.024, 20.63], [10.449, 2.477, 24.523], [2.723, 0.715, 22.764], [6.072, 2.892, 12.632], [5.254, 7.707, 22.57], [7.976, 7.72, 22.774], [2.972, 9.413, 19.022], [4.012, 4.166, 18.884], [1.098, 10.469, 15.284], [5.246, 4.212, 22.562], [2.393, 2.469, 24.574], [1.211, 10.341, 18.062], [5.306, 0.872, 20.439], [9.287, 9.877, 16.752], [2.719, 2.607, 18.938], [0.006, 7.731, 22.579], [4.034, 2.486, 20.873], [7.97, 4.221, 22.762], [3.837, 5.964, 23.046], [7.64, 2.466, 24.574], [9.088, 5.97, 23.058], [1.249, 4.218, 24.152], [2.771, 5.944, 19.1], [5.252, 0.708, 22.567], [3.834, 0.83, 18.935], [5.202, 5.958, 24.524], [5.464, 7.522, 20.508], [7.261, 5.117, 12.017], [0.209, 7.751, 20.398], [8.18, 9.506, 18.542], [5.198, 2.465, 24.521], [6.585, 2.46, 20.834], [1.702, 7.728, 18.837], [1.255, 7.72, 24.162], [1.25, 0.719, 24.157], [4.03, 5.946, 20.862], [3.839, 9.465, 23.051], [7.645, 5.963, 24.583], [9.083, 2.47, 23.049], [7.008, 8.245, 19.59], [10.455, 9.478, 24.543], [3.834, 2.466, 23.044], [1.526, 9.548, 20.584], [1.269, 1.674, 13.23], [6.894, 0.544, 19.213], [8.065, 2.399, 19.326], [9.414, 6.013, 20.894], [6.495, 4.214, 24.15], [0.198, 0.572, 20.524], [9.092, 9.47, 23.063], [2.724, 7.718, 22.767], [5.447, 4.13, 20.372], [6.54, 5.816, 20.539], [9.535, 7.918, 18.74], [8.462, 2.21, 17.129], [1.553, 2.432, 17.157], [0.83, 8.031, 12.417], [1.164, 4.471, 16.344], [9.672, 1.44, 14.924], [6.499, 6.114, 17.036], [1.243, 8.665, 16.611], [5.235, 7.667, 16.644], [6.198, 1.448, 15.359], [2.348, 8.654, 11.008], [9.379, 9.48, 20.908], [3.229, 9.118, 17.01], [8.016, 5.984, 18.746], [9.35, 4.039, 18.985], [6.443, 9.782, 12.95], [4.57, 0.272, 12.407], [7.66, 10.422, 15.097], [1.339, 2.278, 20.313], [6.803, 3.265, 16.171], [6.701, 3.788, 18.742]]}, "structure_after_r2SCAN": {"cell_angstrom": [10.5, 10.5, 30.0], "elements": "O Si O O O O O O Si Si O O O Si O O O Si O O Si O O O Si Si O Si Si Si Si O O O O O O Si Si O Si O Si O O O O O Si Si O O O Si O O O Si O O Si O Si O O Si Si O O O O O Hf O O O Hf O O O O O O O O O Hf O Hf O O O O O O O Hf O O O O O Hf O Hf O O O Hf O Hf Hf Hf O O O Hf O Hf Hf O O O Hf Hf O Hf O Hf O O Hf O O O Hf O Hf Hf Hf O Hf O O O O O Bi O O Bi Bi O Bi O O La O O Bi La O Bi O", "tags": "11000011000111110101000110110001100010001001010111000100100101010110100021211122221122221212212211122111121222221212111121122122212211111212211111111111111111111111", "positions_angstrom": [[0.703, 4.073, 12.141], [0.787, 1.108, 9.522], [7.84, 9.416, 5.883], [8.157, 5.403, 7.672], [1.144, 0.239, 6.129], [3.814, 4.537, 5.87], [7.077, 8.978, 10.389], [6.523, 0.998, 10.027], [5.002, 1.686, 6.405], [2.759, 5.348, 6.833], [5.724, 2.92, 5.659], [4.582, 5.097, 12.135], [4.567, 9.8, 10.366], [4.654, 3.536, 11.677], [5.929, 7.421, 12.219], [7.522, 3.623, 14.387], [7.448, 3.324, 9.18], [10.002, 3.566, 11.15], [1.737, 1.59, 8.252], [3.221, 2.931, 12.07], [8.158, 5.497, 6.044], [0.932, 2.723, 5.931], [3.029, 6.828, 6.251], [9.431, 4.708, 10.112], [9.958, 8.741, 12.047], [9.995, 9.21, 8.935], [9.912, 8.646, 10.422], [1.824, 3.155, 12.908], [6.322, 9.556, 6.449], [4.019, 7.942, 6.867], [8.679, 4.283, 8.722], [5.647, 5.91, 10.04], [8.731, 3.076, 12.064], [1.177, 5.092, 6.731], [6.14, 9.698, 8.067], [0.122, 8.522, 5.886], [2.18, 3.819, 14.312], [4.744, 5.787, 8.729], [5.435, 4.437, 6.114], [9.903, 0.354, 8.984], [7.418, 3.7, 12.795], [5.652, 0.36, 5.788], [0.051, 3.935, 6.509], [3.312, 9.362, 12.94], [9.838, 3.474, 7.904], [4.966, 3.219, 10.121], [8.956, 8.503, 7.922], [1.63, 0.171, 10.534], [0.266, 0.62, 13.752], [6.128, 2.386, 9.3], [4.578, 7.365, 8.303], [5.369, 8.294, 6.035], [9.338, 4.465, 5.555], [7.014, 8.608, 11.954], [8.583, 6.984, 5.644], [2.973, 9.179, 6.776], [0.188, 2.378, 10.325], [1.333, 9.26, 6.733], [5.412, 1.902, 7.95], [9.241, 0.707, 18.259], [9.041, 8.372, 6.301], [8.481, 8.162, 12.507], [1.845, 1.586, 6.632], [9.891, 10.267, 12.681], [5.596, 4.886, 7.676], [5.879, 5.94, 11.635], [5.991, 9.97, 9.66], [3.397, 1.702, 6.222], [2.111, 5.837, 16.38], [3.217, 5.222, 8.415], [0.969, 8.95, 8.29], [6.674, 5.241, 5.415], [6.222, 7.482, 23.498], [4.152, 9.218, 20.138], [10.178, 5.744, 23.872], [1.221, 4.138, 18.197], [10.396, 0.785, 16.533], [9.063, 2.243, 20.311], [2.12, 9.24, 23.919], [4.925, 9.232, 23.868], [2.438, 3.985, 22.095], [10.219, 3.996, 21.909], [4.087, 7.356, 18.154], [6.66, 8.954, 16.429], [2.121, 5.734, 23.913], [7.694, 0.486, 22.108], [6.22, 0.483, 23.495], [7.366, 9.236, 23.925], [-0.166, 4.009, 19.771], [-0.275, 0.487, 21.912], [1.115, 5.774, 19.988], [10.17, 2.247, 23.863], [2.444, 0.485, 22.104], [5.985, 2.924, 12.427], [4.975, 7.477, 21.91], [7.697, 7.49, 22.114], [2.734, 9.209, 18.489], [3.727, 3.979, 18.201], [0.969, 10.26, 14.946], [4.968, 3.982, 21.902], [2.114, 2.239, 23.914], [1.058, 10.242, 17.792], [5.07, 0.646, 19.828], [9.189, 9.636, 16.271], [2.511, 2.373, 18.378], [-0.273, 7.501, 21.919], [3.754, 2.291, 20.225], [7.691, 3.991, 22.102], [3.559, 5.734, 22.385], [7.362, 2.236, 23.914], [8.809, 5.74, 22.398], [0.971, 3.988, 23.492], [2.494, 5.752, 18.478], [4.974, 0.478, 21.907], [3.654, 0.614, 18.314], [4.924, 5.728, 23.864], [5.233, 7.288, 19.857], [7.212, 5.18, 12.128], [-0.051, 7.479, 19.776], [8.034, 9.255, 18.031], [4.919, 2.235, 23.861], [6.29, 2.287, 20.155], [1.437, 7.563, 18.247], [0.976, 7.49, 23.502], [0.971, 0.489, 23.497], [3.777, 5.72, 20.21], [3.56, 9.235, 22.391], [7.366, 5.733, 23.923], [8.804, 2.24, 22.389], [6.788, 7.941, 18.915], [10.176, 9.248, 23.883], [3.555, 2.236, 22.384], [1.298, 9.263, 20.105], [1.292, 1.627, 13.042], [6.717, 0.213, 18.8], [7.72, 2.165, 18.647], [9.141, 5.745, 20.21], [6.216, 3.984, 23.49], [0.008, 0.325, 19.858], [8.813, 9.24, 22.403], [2.445, 7.488, 22.107], [5.146, 3.95, 19.73], [6.294, 5.581, 19.889], [9.322, 7.6, 18.087], [7.455, 1.771, 16.526], [1.432, 2.218, 16.605], [0.815, 8.076, 12.489], [0.838, 4.253, 15.876], [9.71, 1.462, 14.685], [6.151, 5.919, 16.389], [1.062, 8.223, 16.005], [5.049, 7.598, 16.012], [5.361, 1.134, 14.689], [2.541, 8.809, 11.088], [9.11, 9.264, 20.155], [2.926, 8.922, 16.465], [7.749, 5.739, 18.052], [9.087, 3.732, 18.215], [6.471, 9.844, 12.832], [4.591, 0.479, 12.727], [7.494, 10.631, 14.868], [1.068, 2.082, 19.709], [5.932, 3.096, 15.776], [6.375, 3.625, 18.06]]}, "run_times": ["melt and quench of 2 cells with the learned potential PET-MAD, 64 runs (164 atoms): 2,636 to 8,797 s each on 4 vCPUs (AMD EPYC, Intel Xeon).", "r²SCAN relaxation, 127 runs (164 atoms): 116 to 1,249 s each on 16 vCPUs (AMD EPYC, Intel Xeon).", "HSE06 single point, 4 runs (164 atoms): 659 to 1,110 s each on 16 vCPUs (Intel Xeon)."]}